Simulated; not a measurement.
{"formula": "C10H13BrO2", "space_group": "P2_1", "property": "band gap", "method": {"name": "HSE06, without phonons or spin–orbit coupling, but for the values that name the coupling", "program": "dft", "known_error": "In our tests on crystals of molecules or rare-gas atoms, HSE06's gap was 2 to 4.6 eV narrower than our G₀W₀'s and 3.8 narrower than one measured band gap, though 0.3 above one edge of absorption."}, "notes": ["HSE06's band edges were sought on its k-mesh, at points where the ground state's bands lie at or near their edges, and where its own levels pointed to a narrower gap. So a place that symmetry doesn't fix is usually taken from those bands, and is only rough.", "Coordinates of k are in the reciprocal axes of the conventional cell."], "structure": {"cell": {"a": 6.093, "b": 7.864, "c": 9.771, "beta": 92.62}, "sites": [["C", "2a", -0.002, 0, 0.2853], ["C", "2a", 0.0226, 0.3175, 0.3366], ["C", "2a", 0.0741, 0.0523, 0.0597], ["C", "2a", 0.1201, 0.5031, 0.8567], ["C", "2a", 0.1394, 0.1647, 0.28], ["C", "2a", 0.1308, 0.8347, 0.2948], ["C", "2a", 0.2401, 0.91, 0.0616], ["C", "2a", 0.2615, 0.8073, 0.1719], ["C", "2a", 0.3745, 0.1527, 0.3397], ["C", "2a", 0.3913, 0.8922, 0.9521], ["H", "2a", 0.0147, 0.3084, 0.4475], ["H", "2a", 0.0336, 0.0942, 0.9553], ["H", "2a", 0.0182, 0.7268, 0.3067], ["H", "2a", 0.1136, 0.5075, 0.6305], ["H", "2a", 0.1123, 0.4331, 0.3121], ["H", "2a", 0.1437, 0.828, 0.708], ["H", "2a", 0.1925, 0.3805, 0.8857], ["H", "2a", 0.2467, 0.6012, 0.8652], ["H", "2a", 0.2414, 0.8302, 0.3863], ["H", "2a", 0.3811, 0.7044, 0.1737], ["H", "2a", 0.4595, 0.2727, 0.3248], ["H", "2a", 0.4652, 0.0481, 0.2966], ["H", "2a", 0.508, 0.7846, 0.9622], ["O", "2a", 0.1649, 0.1964, 0.1338], ["O", "2a", 0.3984, -0.0106, 0.8544], ["Br", "2a", 0.3894, 0.1127, 0.539]], "relaxed_in": "r²SCAN+rVV10", "starting_structure": "a measured one from the Crystallography Open Database"}, "values": {"band_gap_eV": 4.39, "gap_type": "indirect, but nearly direct", "valence_top_at": "near k = (0.38, 0, 0.23)", "conduction_bottom_at": "zone-boundary point k = (0, 0, 0.5)", "least_direct_gap_eV": 4.42, "least_direct_gap_at": "near k = (0.38, 0, 0.23)", "band_gap_with_spin_orbit_eV": 4.39}, "ground_state": {"method": "r²SCAN+rVV10", "program": "dft", "energy_above_hull_meV_per_atom": 193, "band_gap_eV": 3.17, "magnetic_order": "none"}, "notes_on_the_results": {"notes": ["Spin–orbit coupling doesn't change the gap in r²SCAN on this structure, and so is taken not to change HSE06's.", "The remaining notes are on the crystal's structure and ground state.", "Its volume ends 8% smaller than in the measured structure from which it began. The calculation leaves out thermal and zero-point expansion."]}, "run_times": {"this_property": ["HSE06 single point with band energies (52 atoms, 12 k-points, bands at 7 k-points): 43 s on 16 vCPUs (Intel Xeon).", "r²SCAN single point, 2 runs (52 atoms): 11 s (24 k-points) and 18 s (90 k-points) on 16 vCPUs (Intel Xeon).", "r²SCAN single point with band energies, 2 runs (52 atoms, 24 k-points): 17 s (bands at 46 k-points) and 41 s (bands at 74 k-points) on 16 vCPUs (Intel Xeon).", "r²SCAN+SOC single point with band energies (52 atoms, 24 k-points, with a search for the band edges over many further k-points): 2.2 min on 16 vCPUs (Intel Xeon).", "Together these used 70 vCPU-minutes.", "Of these, the runs added for a study of the band edges with spin–orbit coupling (methods run: r²SCAN, r²SCAN+SOC) used 59 vCPU-minutes.", "A calculation may also rest on runs that weren't added for it."]}}